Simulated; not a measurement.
{"formula": "NaSr2IrO6", "space_group": "P2_1/c", "property": "Mössbauer parameters", "of": {"nucleus": "193Ir"}, "method": {"name": "r²SCAN", "program": "dft", "known_error": "These runs use the DFT code's usual PAW data, as the ground state did."}, "notes": ["The hyperfine field rests on the calculated magnetic order, leaves out its orbital and dipolar parts, which can be as large, and isn't given as a value. It has hardly been tested at this nucleus, and may be several times off.", "Spin–orbit coupling is left out, which can move the gradients at and beside Ir. In our tests it moved some heavy elements' by next to nothing, and Bi's in Bi₂Se₃ by over half.", "The gradients are those of the magnetic state, whose order, uneven filling of the orbitals or slight distortion can give a site a gradient or an asymmetry that the structure's symmetry forbids.", "The gradient at Ir depends on how its open d shell is filled, which spin–orbit coupling, left out here, can change. In our tests on four salts of Fe with nearly degenerate d orbitals, the splittings were mostly 1.6 to 3 times too large.", "The remaining notes are on the crystal's structure and ground state.", "The magnetic orders were compared without spin–orbit coupling, which is strong on Ir, and can change which is lowest.", "r²SCAN can choose the wrong magnetic order, or give one to a crystal that really has none."], "caution": "The crystal's structure or ground state is in some doubt; see the notes after the results.", "structure": {"cell": {"a": 5.693, "b": 5.858, "c": 9.844, "beta": 125.16}, "sites": [["Na", "2a", 0, 0, 0], ["Sr", "4e", 0.2361, 0.0534, 0.7479], ["Ir", "2d", 0.5, 0, 0.5], ["O", "4e", 0.1883, 0.184, 0.4596], ["O", "4e", 0.2792, 0.7331, 0.4564], ["O", "4e", 0.3508, 0.0223, 0.2725]], "relaxed_in": "r²SCAN", "starting_structure": "a calculated one from the Alexandria database"}, "values": {"sites": {"Ir": {"isomer_shift_mm_per_s": 1.76, "quadrupole_splitting_mm_per_s": -2.98, "Vzz_1e21_V_per_m2": -19.2, "asymmetry": 0.16, "Vzz_axis": "at 58° to its shortest bond (to O)", "contact_hyperfine_field_T": null}}}, "ground_state": {"method": "r²SCAN", "program": "dft", "energy_above_hull_meV_per_atom": 0, "magnetic_order": "antiferromagnetic"}, "notes_on_the_results": {"notes": ["The parameters are for atoms at rest. Velocities are for the γ ray of 73 keV. The splitting has the sign of eQVzz, for the ground level's tabulated quadrupole moment Q of +751 mb (Stone, IAEA, INDC(NDS)-0833, 2021).", "At Ir the calculation gives a contact hyperfine field of size 61.0 T.", "By Löwdin's projections in the DFT code, Ir's d orbitals hold 6.44 electrons, and dxy + dx²−y² − (dxz + dyz)/2 − dz² is −0.20, with z along the axis of Vzz. These counts move charge from anions to cations, so they compare only between sites with like neighbours, and to about 0.03 electron. A positive imbalance makes Vzz more positive, but uneven p orbitals, which aren't counted, often outweigh it.", "The isomer shift is against Ir metal, from the density at the nucleus by a straight line that is fitted to the measured shifts of 7 sites. So few sites make the known error itself unsure, and five of them are complex ions, which we calculated in salts of our own choice.", "The remaining notes are on the crystal's structure and ground state.", "Without a U, the gap in r²SCAN of a compound with moments on an open d shell can be several times too narrow.", "We don't give the band gap with spin–orbit coupling, which is in doubt."]}, "run_times": {"this_property": ["r²SCAN single point with electric field gradients (40 atoms, 192 k-points, spin-polarised): 2.8 min on 16 vCPUs (Intel Xeon).", "r²SCAN single point (40 atoms, 192 k-points, spin-polarised): 1.9 min on 16 vCPUs (AMD EPYC).", "Together these used 75 vCPU-minutes."]}}